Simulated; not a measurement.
{"material": "amorphous La₄₉Zr₂₅Al₁₅Hf₁₁ oxynitride with 6% N", "family": "amorphous high-κ oxides", "design": {"base": "La", "second": "Hf", "second_percent": 11, "third": "Al", "third_percent": 15, "fourth": "Zr", "fourth_percent": 25, "nitrogen": 6}, "nominal_atomic_percent": {"Al": 5.7, "Hf": 4.18, "La": 18.62, "N": 3.72, "O": 58.27, "Zr": 9.5}, "method": "One cell of this glass, which learned potentials quenched from the melt and DFT then relaxed. One cell's values scatter about the glass's. Springs kept the hot anions from pairing. So fast a quench leaves more disorder than a real glass has, and the composition may really crystallise or unmix. VASP then calculated the cells in r²SCAN+rVV10 at one k-point, without spin. A cell counts as relaxed if no force is over 0.15 eV/Å. A learned potential proposes how the ions follow a strain or a field, and directions in which it slides are pinned. That can leave one cell's modulus a fifth too high. The moduli are Voigt's averages, an upper bound. Neighbours are counted within 1.32 times the cation's usual distance to its three nearest anions, and their means are over the cations. The mean bond length averages each kind of bond's median. The formation energy is from the elements' crystals and molecules, whose runs had their own cutoff and k-meshes, with no correction. The electrons' responses are plain r²SCAN's. The spectrum is of independent electrons on a finer mesh, with the empty bands raised by HSE06's shift. Tauc's line is fitted where α is 30,000 to 200,000 per cm, and no gap is given where it ends well below the cells' lowest transitions. The index is at 633 nm, from ε∞ in a finite field, with that spectrum's dispersion.", "check_against_measurements": {"summary": "Against measurements on dense films and bulk glasses of oxides and oxynitrides, this method's mean error, and its root-mean-square error in a change, were: density 1% low and 5% (45 cases); Young's modulus 18% low and 21% (29 cases); index 1% high and 3% (34 cases); dielectric constant κ 3% low and 37% (76 cases); Tauc gap 13% low and 23% (31 cases, and 1 with no value). Over amorphous materials of all sorts, they were 1% high and 2% for 50 bond lengths, and 1% high and 13% for 53 coordination numbers. No formation energy or thermal conductivity was compared.", "properties": {"density": {"bar": "met", "least_change_taken_as_resolved": "12%"}, "Young's modulus": {"bar": "missed, with an error in a change of 21% (23% among films), against a bar of 11% and 64% for predicting no change", "least_change_taken_as_resolved": "26%"}, "refractive index": {"bar": "missed, with an error in a change of 4.1% among films, against a bar of 3.5% and 19% for predicting no change", "least_change_taken_as_resolved": "7%"}, "dielectric constant κ": {"bar": "missed, with an error in a change of 37% (45% among films), against a bar of 15% and 90% for predicting no change", "least_change_taken_as_resolved": "57%"}, "Tauc gap": {"bar": "missed, with an error in a change of 23%, against a bar of 9% and 39% for predicting no change", "least_change_taken_as_resolved": "26%"}, "mean bond length": {"bar": "missed, with an error in a change of 2.7% among films, against a bar of 2% and 22% for predicting no change", "least_change_taken_as_resolved": "4%"}, "mean coordination number": {"bar": "missed, with an error in a change of 13% (15% among films), against a bar of 10% and 69% for predicting no change", "least_change_taken_as_resolved": "17%"}}}, "known_limit": "In the comparison with measurements, five of nine films with much La or Zr had a calculated κ of 1.6 to 1.8 times the measured one, though two of LaLuO₃ had a third too little. So a rise in κ that comes from adding either may not be real.", "atoms_in_the_cell": {"Al": 6, "Hf": 4, "La": 18, "N": 4, "O": 58, "Zr": 10}, "density_g_per_cm3": 5.92, "youngs_modulus_gpa": 81.96, "mean_coordination": 6.053, "mean_bond_length_angstrom": 2.273, "formation_energy_ev_per_atom": -3.5, "static_dielectric_constant": 22.47, "refractive_index": 2.066, "tauc_gap_ev": 4.55, "bulk_modulus_gpa": 81.87, "shear_modulus_gpa": 30.739, "electronic_dielectric_constant": 4.126, "hse06_gap_between_levels_at_gamma_ev": 4.497, "failures": [], "structure_from_the_learned_potential": {"cubic_cell_side_angstrom": 11.405, "positions_angstrom": {"Al": [[9.194, 10.441, 0.702], [2.246, 2.303, 9.402], [6.038, 6.262, 1.632], [8.67, 7.68, 1.352], [11.358, 9.08, 2.141], [10.569, 0.442, 3.356]], "Hf": [[6.72, 8.113, 10.062], [2.532, 10.825, 7.874], [8.68, 8.93, 7.677], [3.182, 7.598, 6.025]], "La": [[4.647, 4.074, 3.865], [7.922, 1.983, 5.319], [8.555, 5.315, 10.655], [3.023, 3.912, 0.664], [2.468, 0.356, 1.066], [9.086, 5.44, 6.926], [10.534, 2.191, 0.06], [1.744, 4.539, 6.183], [2.814, 7.922, 2.592], [3.376, 7.951, 9.43], [11.361, 9.425, 10.071], [5.403, 11.305, 10.137], [0.17, 8.756, 5.89], [8.517, 9.981, 4.16], [8.807, 4.207, 2.91], [6.35, 7.357, 4.716], [6.23, 2.583, 0.748], [10.946, 1.14, 7.182]], "N": [[7.179, 7.043, 0.38], [2.779, 1.544, 7.838], [10.382, 9.913, 7.905], [10.066, 8.782, 0.871]], "O": [[10.256, 11.357, 11.052], [1.12, 7.213, 9.796], [2.412, 4.122, 3.592], [9.167, 11.303, 2.237], [6.302, 3.119, 6.805], [2.161, 8.763, 7.457], [3.49, 6.249, 7.561], [8.506, 7.44, 9.097], [9.367, 7.732, 6.158], [1.455, 9.584, 1.355], [9.408, 6.098, 1.584], [5.516, 6.849, 9.188], [7.105, 1.489, 10.322], [6.697, 5.575, 3.162], [4.313, 9.988, 8.499], [2.393, 4.134, 9.655], [1.994, 10.473, 9.816], [1.041, 0.701, 3.365], [3.718, 1.595, 4.619], [6.948, 9.69, 8.677], [0.459, 2.162, 9.511], [1.369, 6.721, 5.654], [11.21, 4.609, 2.906], [3.822, 11.049, 6.227], [7.596, 9.875, 0.137], [10.93, 9.963, 3.612], [8.596, 4.051, 8.784], [8.848, 4.126, 5.175], [11.371, 5.084, 7.804], [5.086, 9.04, 11.047], [0.504, 2.745, 5.391], [5.848, 3.964, 9.314], [10.32, 2.165, 2.781], [6.619, 2.34, 3.186], [5.503, 0.079, 1.175], [6.028, 0.57, 5.372], [3.352, 1.756, 10.724], [1.143, 11.02, 6.25], [5.132, 7.725, 2.2], [1.218, 2.45, 1.236], [7.777, 8.344, 2.708], [8.714, 1.613, 7.47], [4.023, 3.909, 6.315], [10.963, 4.892, 11.11], [3.577, 10.793, 2.95], [6.652, 5.952, 6.613], [2.387, 9.077, 4.655], [6.279, 10.308, 3.364], [5.113, 4.822, 1.199], [4.975, 8.581, 6.153], [5.752, 0.843, 7.985], [8.396, 3.482, 0.652], [0.433, 7.511, 2.818], [4.17, 2.227, 2.062], [4.114, 6.508, 4.539], [7.46, 9.582, 6.139], [9.771, 0.51, 4.979], [2.023, 6.045, 1.02]], "Zr": [[5.723, 10.343, 6.889], [0.085, 5.976, 1.589], [5.272, 5.084, 7.733], [6.148, 9.443, 1.533], [0.831, 2.841, 3.385], [7.226, 2.505, 8.584], [0.766, 5.301, 9.558], [2.462, 11.167, 4.637], [4.455, 1.831, 6.611], [5.218, 0.706, 3.315]]}}, "structure_relaxed_by_dft": {"cubic_cell_side_angstrom": 11.393, "positions_angstrom": {"Al": [[9.172, 10.437, 0.689], [2.272, 2.302, 9.39], [6.035, 6.262, 1.637], [8.659, 7.672, 1.354], [11.347, 9.071, 2.13], [10.558, 0.438, 3.354]], "Hf": [[6.697, 8.092, 10.056], [2.52, 10.812, 7.868], [8.658, 8.931, 7.677], [3.173, 7.596, 6.031]], "La": [[4.662, 4.093, 3.862], [7.913, 1.972, 5.313], [8.551, 5.313, 10.641], [3.017, 3.908, 0.674], [2.501, 0.331, 1.04], [9.067, 5.442, 6.929], [10.514, 2.191, 0.059], [1.745, 4.538, 6.147], [2.807, 7.89, 2.609], [3.364, 7.934, 9.43], [11.361, 9.394, 10.082], [5.396, 11.284, 10.132], [0.162, 8.732, 5.855], [8.535, 9.949, 4.171], [8.821, 4.217, 2.908], [6.341, 7.354, 4.721], [6.221, 2.597, 0.733], [10.931, 1.13, 7.181]], "N": [[7.177, 7.033, 0.383], [2.776, 1.54, 7.822], [10.371, 9.89, 7.912], [10.043, 8.78, 0.861]], "O": [[10.242, 11.354, 11.035], [1.109, 7.177, 9.817], [2.415, 4.118, 3.574], [9.178, 11.279, 2.231], [6.286, 3.111, 6.798], [2.148, 8.753, 7.46], [3.471, 6.245, 7.558], [8.501, 7.422, 9.089], [9.312, 7.745, 6.122], [1.448, 9.568, 1.324], [9.415, 6.105, 1.581], [5.498, 6.814, 9.187], [7.113, 1.48, 10.321], [6.699, 5.581, 3.167], [4.294, 9.97, 8.492], [2.43, 4.129, 9.626], [1.984, 10.49, 9.815], [1.032, 0.681, 3.349], [3.686, 1.595, 4.602], [6.923, 9.671, 8.684], [0.482, 2.191, 9.513], [1.361, 6.728, 5.628], [11.23, 4.584, 2.842], [3.803, 11.042, 6.226], [7.568, 9.869, 0.144], [10.931, 9.942, 3.617], [8.584, 4.052, 8.777], [8.827, 4.118, 5.181], [11.353, 5.059, 7.769], [5.062, 9.005, 11.031], [0.516, 2.732, 5.373], [5.86, 3.956, 9.335], [10.304, 2.162, 2.79], [6.61, 2.347, 3.191], [5.454, 0.078, 1.17], [5.986, 0.597, 5.368], [3.387, 1.749, 10.703], [1.132, 11.005, 6.245], [5.126, 7.722, 2.196], [1.239, 2.413, 1.225], [7.763, 8.331, 2.708], [8.712, 1.619, 7.469], [4.013, 3.908, 6.31], [10.965, 4.878, 11.081], [3.584, 10.76, 2.958], [6.628, 5.944, 6.608], [2.385, 9.067, 4.664], [6.308, 10.33, 3.36], [5.104, 4.825, 1.215], [4.967, 8.581, 6.149], [5.751, 0.847, 7.98], [8.39, 3.485, 0.667], [0.422, 7.505, 2.811], [4.17, 2.238, 2.061], [4.094, 6.514, 4.528], [7.459, 9.647, 6.148], [9.764, 0.499, 4.978], [2.069, 6.062, 1.048]], "Zr": [[5.704, 10.346, 6.894], [0.103, 5.983, 1.556], [5.259, 5.074, 7.745], [6.132, 9.447, 1.548], [0.841, 2.825, 3.367], [7.213, 2.491, 8.576], [0.778, 5.258, 9.522], [2.446, 11.155, 4.625], [4.441, 1.829, 6.593], [5.207, 0.722, 3.313]]}}, "run_times": ["melt and quench on the learned potential PET-MAD-S 1.6 (with VASP's single points, to correct its pressure), 6 runs (100 atoms): 9,451 to 19,685 s each on 4 vCPUs (AMD EPYC).", "r²SCAN+rVV10 relaxation in VASP, 6 runs (100 atoms): 390 to 3,432 s each on 16 vCPUs (AMD EPYC, Intel Xeon).", "r²SCAN response to a field in VASP, 4 runs (100 atoms): 1,860 to 4,027 s each on 16 vCPUs (AMD EPYC, Intel Xeon).", "r²SCAN+rVV10 force constants in VASP, 4 runs (100 atoms): 1,189 to 1,345 s each on 16 vCPUs (AMD EPYC, Intel Xeon).", "r²SCAN+rVV10 elastic constants in VASP, 6 runs (100 atoms): 1,426 to 3,637 s each on 16 vCPUs (AMD EPYC, Intel Xeon).", "HSE06 levels in VASP, 4 runs (100 atoms): 374 to 564 s each on 16 vCPUs (AMD EPYC, Intel Xeon).", "r²SCAN optical spectrum in VASP, 4 runs (100 atoms): 918 to 1,509 s each on 16 vCPUs (AMD EPYC, Intel Xeon)."]}